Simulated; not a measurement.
{"step": "AlHCl* → AlCl* + H*", "face": "Co(0001)", "about": "Part of a network of reactions for the thermal atomic layer deposition of Co on itself. The slab was cut from the crystal at rev-vdW-DF2's lattice (a = 2.478, c = 4.003 Å), and is 6.0 Å thick, with its lowest 50% of atoms held. It's a magnet in rev-vdW-DF2, with up to 1.7 μB on an atom, and the learned potentials that proposed its structures take no spin. In rev-vdW-DF2's tests of this slab with Cl, CO and an adatom, a finer k-mesh than the energies' moved an energy of adsorption by up to 0.02 eV (1.2%), a wider cell (where the site was the same) by 0.01 eV (0.7%), and more held layers by 0.02 eV (0.9%), where the percentages are of those energies' mean size. r²SCAN+rVV10 makes the clean slab a stronger magnet than rev-vdW-DF2 does (1.80 μB an atom against 1.67), and can stand apart on it: counted from CH₄ and H₂, it puts a C atom 0.67 eV higher, against at most 0.13 on the pure metals without spin.", "method": "Plane-wave PAW DFT in our DFT code. rev-vdW-DF2 made the structures and vibrations, from starts that learned potentials proposed, and r²SCAN+rVV10, optB88-vdW and RPBE are single points on those structures. optB88-vdW is close kin to rev-vdW-DF2, so their agreement shows little, and RPBE has no dispersion, so it binds large fragments too weakly. A star marks what is adsorbed. Each fragment is alone in its cell on a clean face, where a film that grows is crowded and rough. Energies are electronic, with no zero-point energy unless they say so. The slab is Co64, with its lowest 32 atoms held, in a cell of 0.85 nm² by 22.5 Å, with a dipole correction. Its k-mesh is 2×2 shifted for structures and 3×3 shifted for energies, which are extrapolated from a Gaussian smearing of 0.2 eV. Each energy had a search for lower electronic states. rev-vdW-DF2's also tested for a magnet, and the other methods have spin only where it found one. Wavenumbers are with the slab held still, so by the reduced mass the stretch of a bond to one of its atoms is too low, by up to about half where that atom is much the lighter. Reactants and products are each at their lowest found, and apart, from runs that aren't among those timed here. Atoms count as bonded within 1.22 times the sum of their covalent radii plus 0.1 Å, and hollows of different stacking aren't told apart.", "search": "The learned potential PET-MAD began 18 scans and 40 guesses with the bonds half made, and refined the lowest, which it also tried at 24 other places. Another learned potential climbed from 32 copies of the lowest tops. DFT tried 3 of the lowest paths, and a lower one may exist. Moves between sites and conformers are taken to be faster than the step. One calculator jumped between all these structures, which is the likely cause of any warning on its trajectory's energy.", "known_errors": ["Against 15 barriers of small molecules on Ru, Rh, Ir and NiAl, derived from measurements (three are those of functionals that match molecular beams, one of them RPBE), the mean absolute error was 0.41 eV (46% of the mean size) in rev-vdW-DF2, 0.50 (55%) in r²SCAN+rVV10, 0.35 (39%) in optB88-vdW and 0.16 (18%) in RPBE. On average rev-vdW-DF2 put the 7 from the gas 0.56 eV (77%) too low, the 5 splittings on the surface 0.29 eV (31%) too low and the 3 recombinations 0.28 eV (22%) too high. In rev-vdW-DF2, 29 differences between them of over 0.2 eV (0.87 on average) were 58% off, and 86% had the right sign. So rev-vdW-DF2 missed our pass mark (0.2 eV and 25%, with differences under 50% off and 85% right in sign). RPBE met it. Trends between faces are barely tested. No measured case had a halogen, a precursor or a large ligand, or was on Mo or a silicide.", "In all 26 whole reactions that were checked against tabulated enthalpies (of metal halides, carbonyls and RuO₄), all four methods put the way from the gaseous precursor to the film too far uphill, by a mean 1.6 to 1.9 eV a molecule (47% to 57% of the mean size). Their spread doesn't show this error, and how it's shared among the steps is unknown.", "A random 162 steps were searched again on PET-MAD alone, about three times as hard and from another seed. In rev-vdW-DF2 its top was over 0.1 eV lower (about 14% of a typical barrier) in 24, and that much higher in 11. Only 10 of the lower ones were converged saddles that lead to the products, and those were at most 0.5 eV lower.", "As a test of the program alone, VASP made r²SCAN+rVV10 single points on the same structures for 1099 steps of smaller fragments without spin. Its barriers differed from our DFT code's by a mean 0.004 eV (0.6% of their mean size), and by at most 0.03."], "outcome": "The top is a saddle that was converged on DFT's forces, with a negative curvature along its mode. DFT relaxations from its two sides gave the structures before and after it. Those could stop at 0.05 eV/Å, so either may be a shelf and no true minimum. The saddle's mode hardly changes the reacting Al–H distance, so it's mainly another motion, such as a turn, a slide or an approach to the slab.", "top_above_the_reactants_eV": {"rev-vdW-DF2": 0.21, "r²SCAN+rVV10": 0.21, "optB88-vdW": 0.18, "RPBE": 0.02, "range": "0.19 eV, 123% of their mean size (0.03 eV without RPBE)"}, "reaction_energy_eV": {"rev-vdW-DF2": -0.83, "r²SCAN+rVV10": -0.88, "optB88-vdW": -0.76, "RPBE": -0.99, "range": "0.23 eV, 27% of their mean size (0.12 eV without RPBE)", "signs": "agree"}, "rates": {"about": "By transition-state theory, at kT/h over the highest in free energy of the top and the two sides, with no tunnelling, diffusion or count of equivalent paths. Where two fragments meet, a constant is per site, and is to be multiplied by both coverages. The adsorbate's atoms vibrate harmonically on a rigid slab, with imaginary modes and those under 50 cm⁻¹ raised to that, which understates the entropy of what is loosely bound.", "°C": [200, 300, 400], "forward": {"rev-vdW-DF2_zero_point_change_to_the_top_eV": -0.02, "rev-vdW-DF2_prefactor_over_the_top_at_300_°C_per_s": "3.6e+12", "log10_rate_constant_per_s": {"rev-vdW-DF2": [10.5, 10.9, 11.1], "r²SCAN+rVV10": [10.5, 10.8, 11.1], "optB88-vdW": [10.8, 11.2, 11.4], "RPBE": [12.5, 12.6, 12.6], "range": [2.0, 1.8, 1.5], "range_without_RPBE": [0.3, 0.4, 0.3]}}, "backward": {"rev-vdW-DF2_zero_point_change_to_the_top_eV": -0.03, "rev-vdW-DF2_prefactor_over_the_top_at_300_°C_per_s": "6.4e+12", "log10_rate_constant_per_s": {"rev-vdW-DF2": [2.0, 4.0, 5.3], "r²SCAN+rVV10": [1.5, 3.5, 4.9], "optB88-vdW": [3.1, 4.8, 6.1], "RPBE": [2.3, 4.2, 5.5], "range": [1.6, 1.3, 1.2], "range_without_RPBE": [1.6, 1.3, 1.2]}}}, "in_rev-vdW-DF2": {"apart": {"AlHCl*": "Al to 3 Co; Cl to 1 Co", "AlCl*": "Al to 3 Co", "H*": "H to 3 Co"}, "along_the_path": {"before": {"eV_against_the_top_on_the_structures_mesh": -0.23, "parting_Al1–H3_Å": 1.59, "bonded": "Al to 3 Co; Cl to 1 Co"}, "top": {"eV_against_the_top_on_the_structures_mesh": 0.0, "parting_Al1–H3_Å": 1.61, "bonded": "Al to 3 Co"}, "after": {"eV_against_the_top_on_the_structures_mesh": -1.02, "parting_Al1–H3_Å": 3.04, "bonded": "Al to 3 Co; H to 3 Co"}}, "at_the_top": {"bonds_to_the_slab_Å": {"Al1–Co(s)": [2.47, 2.47, 2.66]}, "own_bonds_Å": {"Al1–Cl2": 2.14, "Al1–H3": 1.61}, "bader_charge_e": 0.5, "bader_charges_e": {"Al1": 1.95, "Cl2": -0.79, "H3": -0.66}, "work_function_eV": {"clean": 5.21, "with_it": 5.6}, "d_band_centre_of_the_bonded_atoms_when_clean_eV": -1.39, "moment_of_the_cell_μB": {"clean": 106.89, "with_it": 106.31}, "largest_move_of_a_slab_atom_Å": 0.06, "wavenumbers_cm-1": "89i 31 63 80 158 360 438 480 1766", "structure_Å": "Al1 0.00 0.00 2.06; Cl2 1.51 -0.87 3.31; H3 -1.24 0.71 2.79; Co(s) -0.29 -1.28 -0.03; Co(s) -1.52 0.88 0.06; Co(s) 0.96 0.89 -0.03"}}, "run_times": ["a search for a fragment's poses with the learned potential PET-MAD (67 atoms): 115 s on 16 vCPUs (Intel Xeon).", "a search for a step's saddles with the learned potential PET-MAD (67 atoms): 844 s on 16 vCPUs (AMD EPYC).", "rev-vdW-DF2 search for a saddle and its ends in our DFT code, with the learned potential PET-MAD choosing the steps, 2 runs (67 atoms): 948 to 1,239 s each on 16 vCPUs (AMD EPYC).", "rev-vdW-DF2 relaxation of a slab in our DFT code (64 atoms): 82 s on 16 vCPUs (Intel Xeon).", "rev-vdW-DF2 single point on a slab in our DFT code, with a search for lower electronic states, 3 runs (64 to 67 atoms): 138 to 294 s each on 16 vCPUs (Intel Xeon).", "r²SCAN+rVV10 single point on a slab in our DFT code, with a search for lower electronic states, 2 runs (64 to 67 atoms): 241 to 316 s each on 16 vCPUs (AMD EPYC).", "optB88-vdW single point on a slab in our DFT code, with a search for lower electronic states, 2 runs (64 to 67 atoms): 209 to 277 s each on 16 vCPUs (AMD EPYC, Intel Xeon).", "RPBE single point on a slab in our DFT code, with a search for lower electronic states, 2 runs (64 to 67 atoms): 124 to 136 s each on 16 vCPUs (AMD EPYC).", "searches for saddles and their ends with a learned potential, and not DFT (67 atoms): 8 s on one shared H100.", "rev-vdW-DF2 force constants of an adsorbate by finite differences in our DFT code (67 atoms): 1,021 s on 16 vCPUs (Intel Xeon)."]}